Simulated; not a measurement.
{"series": "Responses to fields and strains: Fluorite oxides with 2 La on cation sites and 1 anion vacancy, in a cell of 32 formula units, as a (111) film at +3% strain", "what_changes": "the host", "about": "These values are gathered from the members' own records, and the series may have further members that aren't given here. A pair of members is compared in the methods that have both. The methods disagree on it if two put it in opposite orders, each by more than any stated margin, and it's otherwise too close to tell if one is within that margin. Signs are counted likewise. A percentage is null where the mean size is within the margin. Agreement between methods doesn't show that they're right.", "quantities": [{"quantity": "the polar phase's static permittivity normal to the film", "methods_and_checks": ["DFT, for one domain at 0 K, from structures that the learned potential PET-MAD proposed. Each functional has its own relaxations. Against measurements, the static permittivity of stress-free cells in r²SCAN+rVV10 had errors of −31 to +145% (8 values) in HfO2 and its alloys and −11 to +27% (6 values) in ZrO2 and its alloys."], "members": [{"member": "Hf0.5Zr0.5O2", "note": "In r²SCAN the polar cell lies 34% of the way from the pure phase to the monoclinic phase, so its piezoelectric constants can be far from an undistorted one's.", "r²SCAN+rVV10": 33.4, "r²SCAN": 33.2, "PBEsol": 34.7, "LDA": 30.6}, {"member": "HfO2", "r²SCAN+rVV10": 26.7, "PBEsol": 28.7, "LDA": 26.5}, {"member": "ZrO2", "note": "No value in r²SCAN+rVV10. It distorted past our own limits for counting it as that phase, or changed its variant."}], "agreement": {"margin": 0.3, "all methods": {"on_each_member's_sign": {"agree": 2, "disagree": 0}, "on_each_pair's_order": {"agree": 1, "disagree": 0}}, "PBEsol against r²SCAN+rVV10": {"on_each_member's_sign": {"agree": 2, "disagree": 0}, "on_each_pair's_order": {"agree": 1, "disagree": 0}, "mean_difference": 1.65, "mean_absolute_difference_as_percent_of_the_mean_size": 5.5, "mean_absolute_difference_in_changes_between_members_as_percent_of_their_mean_size": 10.4}, "LDA against r²SCAN+rVV10": {"on_each_member's_sign": {"agree": 2, "disagree": 0}, "on_each_pair's_order": {"agree": 1, "disagree": 0}, "mean_difference": -1.5, "mean_absolute_difference_as_percent_of_the_mean_size": 5.0, "mean_absolute_difference_in_changes_between_members_as_percent_of_their_mean_size": 38.8}}}, {"quantity": "the polar phase's e33, in C/m²", "methods_and_checks": ["DFT, for one domain at 0 K, from structures that the learned potential PET-MAD proposed. Each functional has its own relaxations. Signs are for an axis along the polarisation, as counted from the fluorite structure. This quantity wasn't checked against measurements in HfO2 or ZrO2."], "members": [{"member": "Hf0.5Zr0.5O2", "note": "In r²SCAN the polar cell lies 34% of the way from the pure phase to the monoclinic phase, so its piezoelectric constants can be far from an undistorted one's.", "r²SCAN+rVV10": -2.29, "r²SCAN": -1.89, "PBEsol": -2.67, "LDA": -2.06}, {"member": "HfO2", "r²SCAN+rVV10": -2.44, "PBEsol": -2.48, "LDA": -2.02}, {"member": "ZrO2", "note": "No value in r²SCAN+rVV10. It distorted past our own limits for counting it as that phase, or changed its variant."}], "agreement": {"margin": 0.015, "all methods": {"on_each_member's_sign": {"agree": 2, "disagree": 0}, "on_each_pair's_order": {"agree": 0, "disagree": 1}}, "PBEsol against r²SCAN+rVV10": {"on_each_member's_sign": {"agree": 2, "disagree": 0}, "on_each_pair's_order": {"agree": 0, "disagree": 1}, "mean_difference": -0.21, "mean_absolute_difference_as_percent_of_the_mean_size": 8.9, "mean_absolute_difference_in_changes_between_members_as_percent_of_their_mean_size": 226.7}, "LDA against r²SCAN+rVV10": {"on_each_member's_sign": {"agree": 2, "disagree": 0}, "on_each_pair's_order": {"agree": 0, "disagree": 1}, "mean_difference": 0.325, "mean_absolute_difference_as_percent_of_the_mean_size": 13.7, "mean_absolute_difference_in_changes_between_members_as_percent_of_their_mean_size": 126.7}}}, {"quantity": "the polar phase's d33 with its plane clamped, in pm/V", "methods_and_checks": ["DFT, for one domain at 0 K, from structures that the learned potential PET-MAD proposed. Each functional has its own relaxations. Signs are for an axis along the polarisation, as counted from the fluorite structure. This quantity wasn't checked against measurements in HfO2 or ZrO2."], "members": [{"member": "Hf0.5Zr0.5O2", "note": "In r²SCAN the polar cell lies 34% of the way from the pure phase to the monoclinic phase, so its piezoelectric constants can be far from an undistorted one's.", "r²SCAN+rVV10": -2.63, "r²SCAN": 2.0, "PBEsol": 1.95, "LDA": 0.85}, {"member": "HfO2", "r²SCAN+rVV10": -0.72, "PBEsol": 0.28, "LDA": 0.48}, {"member": "ZrO2", "note": "No value in r²SCAN+rVV10. It distorted past our own limits for counting it as that phase, or changed its variant."}], "agreement": {"margin": 0.05, "all methods": {"on_each_member's_sign": {"agree": 0, "disagree": 2}, "on_each_pair's_order": {"agree": 0, "disagree": 1}}, "PBEsol against r²SCAN+rVV10": {"on_each_member's_sign": {"agree": 0, "disagree": 2}, "on_each_pair's_order": {"agree": 0, "disagree": 1}, "mean_difference": 2.79, "mean_absolute_difference_as_percent_of_the_mean_size": 166.6, "mean_absolute_difference_in_changes_between_members_as_percent_of_their_mean_size": 187.4}, "LDA against r²SCAN+rVV10": {"on_each_member's_sign": {"agree": 0, "disagree": 2}, "on_each_pair's_order": {"agree": 0, "disagree": 1}, "mean_difference": 2.34, "mean_absolute_difference_as_percent_of_the_mean_size": 139.7, "mean_absolute_difference_in_changes_between_members_as_percent_of_their_mean_size": 119.4}}}, {"quantity": "the tetragonal phase's static permittivity normal to the film, with its fourfold axis at about 55° to the film's normal", "methods_and_checks": ["DFT, for one domain at 0 K, from structures that the learned potential PET-MAD proposed. Each functional has its own relaxations. Against measurements, the static permittivity of stress-free cells in r²SCAN+rVV10 had errors of −31 to +145% (8 values) in HfO2 and its alloys and −11 to +27% (6 values) in ZrO2 and its alloys."], "members": [{"member": "Hf0.5Zr0.5O2", "note": "In every method the tetragonal cell has distorted with the cell's own period, and only 30% of the Hf and Zr that could have eight bonds keep them. That can halve its permittivity.", "r²SCAN+rVV10": 31.1, "r²SCAN": 32.7, "PBEsol": 33.0, "LDA": 31.7}, {"member": "HfO2", "note": "In every method the tetragonal cell has distorted with the cell's own period, and only 15 to 23% of the Hf and Zr that could have eight bonds keep them. That can halve its permittivity. The tetragonal phase's ions don't respond linearly to fields of ±1 MV/cm in r²SCAN+rVV10, so its linear values may hold only for much smaller ones.", "r²SCAN+rVV10": 22.3, "r²SCAN": 22.7, "PBEsol": 23.5, "LDA": 23.6}, {"member": "ZrO2", "note": "In every method the tetragonal cell has distorted with the cell's own period, and only 11 to 30% of the Hf and Zr that could have eight bonds keep them. That can halve its permittivity. The tetragonal phase's ions don't respond linearly to fields of ±1 MV/cm in r²SCAN+rVV10, so its linear values may hold only for much smaller ones.", "r²SCAN+rVV10": 24.8, "r²SCAN": 25.6, "PBEsol": 25.7, "LDA": 24.0}], "agreement": {"margin": 0.3, "all methods": {"on_each_member's_sign": {"agree": 3, "disagree": 0}, "on_each_pair's_order": {"agree": 3, "disagree": 0}}, "r²SCAN against r²SCAN+rVV10": {"on_each_member's_sign": {"agree": 3, "disagree": 0}, "on_each_pair's_order": {"agree": 3, "disagree": 0}, "mean_difference": 0.933, "mean_absolute_difference_as_percent_of_the_mean_size": 3.6, "mean_absolute_difference_in_changes_between_members_as_percent_of_their_mean_size": 13.6}, "PBEsol against r²SCAN+rVV10": {"on_each_member's_sign": {"agree": 3, "disagree": 0}, "on_each_pair's_order": {"agree": 3, "disagree": 0}, "mean_difference": 1.33, "mean_absolute_difference_as_percent_of_the_mean_size": 5.1, "mean_absolute_difference_in_changes_between_members_as_percent_of_their_mean_size": 11.4}, "LDA against r²SCAN+rVV10": {"on_each_member's_sign": {"agree": 3, "disagree": 0}, "on_each_pair's_order": {"agree": 3, "disagree": 0}, "mean_difference": 0.367, "mean_absolute_difference_as_percent_of_the_mean_size": 3.5, "mean_absolute_difference_in_changes_between_members_as_percent_of_their_mean_size": 23.9}}}, {"quantity": "the monoclinic phase's static permittivity normal to the film, with its long axis (when stress-free) at about 55° to the film's normal, its twofold axis at about 55° to the film's normal and the normal within its obtuse angle", "methods_and_checks": ["DFT, for one domain at 0 K, from structures that the learned potential PET-MAD proposed. Each functional has its own relaxations. Against measurements, the static permittivity of stress-free cells in r²SCAN+rVV10 had errors of −31 to +145% (8 values) in HfO2 and its alloys and −11 to +27% (6 values) in ZrO2 and its alloys."], "members": [{"member": "Hf0.5Zr0.5O2", "r²SCAN+rVV10": 20.6, "r²SCAN": 21.0, "PBEsol": 21.4, "LDA": 20.3}, {"member": "HfO2", "r²SCAN+rVV10": 19.3, "r²SCAN": 19.7, "PBEsol": 20.2, "LDA": 19.3}, {"member": "ZrO2", "r²SCAN+rVV10": 22.2, "r²SCAN": 22.6, "PBEsol": 22.9, "LDA": 21.5}], "agreement": {"margin": 0.2, "all methods": {"on_each_member's_sign": {"agree": 3, "disagree": 0}, "on_each_pair's_order": {"agree": 3, "disagree": 0}}, "r²SCAN against r²SCAN+rVV10": {"on_each_member's_sign": {"agree": 3, "disagree": 0}, "on_each_pair's_order": {"agree": 3, "disagree": 0}, "mean_difference": 0.4, "mean_absolute_difference_as_percent_of_the_mean_size": 1.9, "mean_absolute_difference_in_changes_between_members_as_percent_of_their_mean_size": 0.0}, "PBEsol against r²SCAN+rVV10": {"on_each_member's_sign": {"agree": 3, "disagree": 0}, "on_each_pair's_order": {"agree": 3, "disagree": 0}, "mean_difference": 0.8, "mean_absolute_difference_as_percent_of_the_mean_size": 3.9, "mean_absolute_difference_in_changes_between_members_as_percent_of_their_mean_size": 6.9}, "LDA against r²SCAN+rVV10": {"on_each_member's_sign": {"agree": 3, "disagree": 0}, "on_each_pair's_order": {"agree": 3, "disagree": 0}, "mean_difference": -0.333, "mean_absolute_difference_as_percent_of_the_mean_size": 1.6, "mean_absolute_difference_in_changes_between_members_as_percent_of_their_mean_size": 24.1}}}]}